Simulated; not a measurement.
{"film": "Ru", "face": "Ru(0001)", "precursor": "Ru(MeCp)2", "co_reactants": ["CH3CH2I", "H2"], "abbreviations": {"MeCpH": "1-methylcyclopentadiene, C6H8", "MeCp": "methylcyclopentadienyl, C6H7"}, "about": "A calculated cycle of thermal atomic layer deposition (ALD), in growth on one face of the film itself, so it says nothing of nucleation on another material. Its values are calculated, and use a measurement only where they say so. The precursor and the process may never have been tried, and volatility wasn't calculated. * marks an adsorbed species, (g) a gas and (s) a solid. Formulas show which atoms are joined, and no multiple bonds.", "caveat": "In rev-vdW-DF2's tests of this slab with Cl, CO and an adatom, a finer k-mesh than the energies' moved an energy of adsorption by up to 0.01 eV (0.5%), a wider cell (where the site was the same) by 0.01 eV (0.6%), and more held layers by 0.07 eV (3.3%), where the percentages are of those energies' mean size.", "series": ["Thermal ALD on Ru(0001) with CH3CH2I and then H2, in which the metal's precursor changes", "Thermal ALD on Ru(0001) from Ru(MeCp)2, in which the co-reactant changes", "Thermal ALD from Ru(MeCp)2 and CH3CH2I and then H2, in which the film or its face changes"], "conditions": "Ru(MeCp)2 at 10 Pa for 2 s, then CH3CH2I at 100 Pa for 10 s, then H2 at 100 Pa for 10 s, each followed by 5 s in vacuum.", "method": {"slab": "The slab was cut from the crystal at rev-vdW-DF2's lattice (a = 2.711, c = 4.276 Å), and is 6.4 Å thick, with its lowest 50% of atoms held.", "dft": "Plane-wave PAW DFT in our DFT code. Each adsorbed fragment and each step was calculated alone on a slab about 11 to 14 Å wide. Learned potentials proposed poses and paths, and rev-vdW-DF2 gave the structures and the adsorbates' harmonic vibrations. r²SCAN+rVV10, optB88-vdW and RPBE are single points on those. optB88-vdW is close kin to rev-vdW-DF2, so their agreement shows little. RPBE has no dispersion, and can leave a molecule unbound on those structures, which acts as a false barrier to its landing, so its kinetics means little for bulky precursors.", "network": "The steps were listed by rule: the loss of each ligand, the scissions of small fragments, chosen transfers of H and of ligands, and the ways to volatile products. A step outside that list may be faster. A metal complex or silane that any of our cycles doses is taken only in the pose in which it lands, even where a step makes it on the face. Some have a form that is lower by 0.2 to about 2 eV, so such a step can be far too slow. A larger ligand breaks down only by the one or two routes that a rough search with the learned potential PET-MAD found easiest, and takes H in one order. That choice matters: for one Ru precursor, adding other cycles' carbon fragments cut the growth 7 to 600 times, and the precursor's own deposition thousands of times.", "rates": "Harmonic transition-state theory, on the adsorbates' own modes less a saddle's lowest, with those under 50 cm⁻¹ raised to that, and ideal gases with their full entropy. There's no tunnelling, and equivalent paths count once. Diffusion and a molecule's landing in its adsorbed state are assumed to have no barrier. An atom joins or leaves a solid, with no barrier, as a bare adatom. On a flat face a lone one usually lies well above the solid, so the last ligand may leave more easily at a real step or island. A metal atom can also do so with one of the face's O, as at a kink, and in a further run with one halogen. Either can give etching, which may or may not be real. Where DFT's layers of a compound film's own elements, or of Al or Zn, gather into islands, atoms also pass straight between those and the solids, which can speed etching as well as growth, though a step's values are a lone adatom's. Other atoms first have to leave theirs.", "simulation": "Our own mean-field rate equations, with 15 sites a nm² and nothing fitted to measurements, ran from the clean face for up to 100 cycles. Residues can go on building up for thousands, so even a growth that isn't marked as still changing may later fall, or stop. By-products never return, one with a metal, Si or B but no C or H leaves no faster than its vapour pressure in that functional allows (where it isn't also a reactant, and the calculated solids and 100 Pa of O2 can make it up; RPBE's is often many powers of ten above the others', and can give false etching), and the face keeps its structure. In a cycle, residues stay on top and block the face, and a solid that their chemical potentials favour is only noted. The precursor was also run by itself, on the steps that all its cycles on this face share, and once more with its metal's carbides, nitrides, oxides and phosphides free to grow and one atomic layer of the film within reach. Any carbon of its own can also become graphite, with no barrier, in a third such run, and in no other. In those three its own O, and its N except on a nitride, are crowded as its other fragments are. No other solid has a surface of its own, so the model can miss the growth of an oxide that ends a real window. The cycles ended sooner only where they repeated exactly, or were very slow to integrate. Any others are marked as still changing if their deposit varied by over 5% plus 0.005 atoms a nm² in the last 30, unless they swing. A swing's mean can depend on the time steps. Bare foreign adatoms that are under 1e-20 a site name no solid, unless the face also holds islands of them, or bare carbon chains.", "crowding": "A fragment's binding weakens as in DFT's layers of it, or of one with the same two or more atoms other than H, and steeply beyond the densest, which a small cell can make too sharp for a large ligand. Any other, and NH3, is raised by the layer's spreading pressure times its van der Waals footprint, and if it's volatile by at most its binding. Any attraction in DFT's layers is left out, unless single atoms gather into islands. A gas with a calculated vapour pressure counts as volatile above 1e-4 Pa, a sharp switch that can itself start or stop the growth. Only this cycle's own layers lend their curves, so another cycle on this face may crowd the same fragment differently. A molecule that may lie on top of the layer takes almost no room, so one that evaporates slowly can pile up past a layer. A metal complex's saddle is raised as its reactants are, and any other by the mean of its two sides. There are no hydrogen bonds between unlike species, so NH3 and H2O are hindered too much. In 5678 of our rev-vdW-DF2 calculations of a fragment or a saddle in a layer of another, made after this rule was chosen, the mean rise was 0.52 eV, and 0.80 eV by this rule, whose mean error was 0.50 eV (77% of the rises' mean size). 40% of those layers were of O, CO, Cl or F, and 75% on pure metals. A full layer can jam, since a step's products need their whole size in it, which can give a false lack of growth. Growth can be very sensitive to those sizes: making one residue 7% smaller cut one cycle's a hundredfold, and giving fragments that differ only in H their own sizes, in place of one, moved some onsets by over 200 K, in several functionals alike. The model also assumes that H crowds only H, that bare metal atoms crowd only each other, that a co-reactant's own O, N, halogen, Si, B, Al or Zn species crowd only each other (but for O beside a halide or oxide precursor), and that all the rest crowd each other. In DFT's layers those groups do crowd each other. The assumption stands in for a real layer's defects and for reactions on top of it, so the groups' amounts can add up to more than a real face holds. One further run has a single group. Where a layer was calculated in two cells, and its lone fragment binds more strongly in the wider one than in the narrower, that gain is left out, as is any smaller repulsion."}, "checks_against_measurements": ["This model missed our pass mark against published processes (70% of each outcome right, and temperatures within 50 K, better than guessing their median and 75% in order). So did an earlier version, whose cases guided its changes. It ran at its own doses, on flat faces, and is fitted to no case, but wasn't built blind to any. Growth counted, self-limited or not, at any temperature that the paper tried, unless one foreign solid stayed favoured. The figures are rev-vdW-DF2's. Its new cases are too few for a pass. Of 6 processes that grew the metal, it grew it in 3, but all of those are just old cases with one more dose. In 6 that grew an oxide or a nitride, it grew no metal, but nothing else either. For 7 precursors, its temperatures of decomposition were a mean 219 K from the published ones (42% of the absolute temperature; +162 K with its sign), or 120 K (23%; +40 K) if their carbon can become graphite, against 85 K for guessing their median. Many of the published ones are only upper bounds, and one is disputed. On the old cases, which are no test of the changes, it grew the metal in 19 of the 24 that did (RPBE in 4, and rev-vdW-DF2 in 2 if every adsorbate crowds every other), and wrongly in 3 of the 11 that didn't. It was off by 78 K (16%; +58 K) in 18 lowest reported temperatures of growth, against 47 K for guessing, and by 267 K (50%; +255 K) in 8 of decomposition, or 126 K (24%; +37 K) with graphite, against 86 K. Temperatures outside 50 to 650 °C count as those ends, and without graphite 9 of the 15 precursors didn't decompose below 650 °C. Most of the processes that grew the metal burn the ligands of Ru, Rh or Ir, and none confirms the model's growth from a chloride, or of a silicide or an aluminide.", "Against the tabulated enthalpies of 26 whole reactions of 12 precursors (halides, carbonyls and RuO₄), for each molecule of precursor, the mean absolute error was 1.57 eV (47% of the mean size) in rev-vdW-DF2, 1.59 (47%) in r²SCAN+rVV10, 1.94 (57%) in optB88-vdW and 1.76 (52%) in RPBE. Every one was too far uphill in every method, so the methods' spread doesn't show this error. VASP repeated three of them in all but RPBE, and was a further 0.05 to 0.36 eV uphill (2% to 13% of the error). In rev-vdW-DF2, 93 differences between them of over 0.3 eV (5.1 on average) were 15% off, and 95% had the right sign. So rev-vdW-DF2 missed our pass mark (0.5 eV and 15%). For 3 that burn two precursors' ligands, the mean absolute error was 5.53 eV (8.9% of the mean size) in rev-vdW-DF2, 4.46 (7.1%) in r²SCAN+rVV10, 5.67 (9.1%) in optB88-vdW and 4.88 (7.8%) in RPBE. So rev-vdW-DF2 missed our pass mark (the same).", "Against 15 barriers of small molecules on Ru, Rh, Ir and NiAl, derived from measurements (three are those of functionals that match molecular beams, one of them RPBE), the mean absolute error was 0.41 eV (46% of the mean size) in rev-vdW-DF2, 0.50 (55%) in r²SCAN+rVV10, 0.35 (39%) in optB88-vdW and 0.16 (18%) in RPBE. On average rev-vdW-DF2 put the 7 from the gas 0.56 eV (77%) too low, the 5 splittings on the surface 0.29 eV (31%) too low and the 3 recombinations 0.28 eV (22%) too high. In rev-vdW-DF2, 29 differences between them of over 0.2 eV (0.87 on average) were 58% off, and 86% had the right sign. So rev-vdW-DF2 missed our pass mark (0.2 eV and 25%, with differences under 50% off and 85% right in sign). RPBE met it. Trends between faces are barely tested. No measured case had a halogen, a precursor or a large ligand, or was on Mo or a silicide.", "Against 9 binding energies of H, O and small molecules on Ru, Rh and Ir, derived from measurements, the mean absolute error was 0.33 eV (29% of the mean size) in rev-vdW-DF2, 0.49 (43%) in r²SCAN+rVV10, 0.33 (29%) in optB88-vdW and 0.29 (25%) in RPBE. In rev-vdW-DF2, all of them were too strong. RPBE's error is mostly that of NH₃ and two alkanes, which it binds too weakly or not at all. In rev-vdW-DF2, 7 differences between them of over 0.2 eV (0.61 on average) were 25% off, and 100% had the right sign. So rev-vdW-DF2 missed our pass mark (0.2 eV and 25%, with differences under 50% off and 85% right in sign). Trends between faces are barely tested. No measured case had a halogen, a precursor or a large ligand, or was on Mo or a compound."], "this_network": {"fragments": 62, "steps": {"with a saddle": 70, "with an estimated top": 5, "dropped, since a fragment of theirs falls apart by itself": 2}, "layers": 8}, "how_steps_are_given": "Each functional's list is the reaction energy and the barrier (electronic, in eV), and log10 of the rate constant per second at 200, 300 and 400 °C. All are for the bare face, and count from reactants that lie apart, so crowding changes them. A rate is the constant times each reactant's coverage, and a landing's is for one site at its dose's pressure. The bonds and the prefactor are rev-vdW-DF2's, and the prefactor goes with the electronic barrier at 300 °C. The lists of fastest steps rank only scissions, chosen transfers and desorption, and not additions or most other reverse steps, which may be faster.", "cycle": {"simulation": "rev-vdW-DF2's at 450 °C", "outcome": "self-limited growth, with solid C favoured", "its last cycle's balance for each Ru atom, to two figures, without traces but with side reactions, which an endless supply of gas can make huge": "Ru(MeCp)2(g) + 8 CH3CH2I(g) + 9.9 H2(g) → Ru(s) + 11 C2H4(g) + 1.2 I2(g) + 6.8 CH4(g) + 4.2 HI(g) + 1.3 I(g)", "doubt": "For its gases to leave at 450 °C, the model's crowding has to weaken their binding: I's by at least 1.5 eV and I2's by at least 2.7 eV. On a real face they may stay, or react in another way.", "route": "One closed route along that cycle's net flows, for one unit of Ru. Others run beside it, so its net reaction needn't be the balance. On balance this route takes up no CH3CH2I.", "net": {"reaction": "Ru(MeCp)2(g) + 5 H2(g) → Ru(s) + 6 C2H4(g)", "electronic energy, and free energy at 200, 300 and 400 °C with each gas at 1 bar, in eV": {"rev-vdW-DF2": [1.25, 0.86, 0.65, 0.47], "r²SCAN+rVV10": [1.26, 0.86, 0.66, 0.47], "optB88-vdW": [1.01, 0.62, 0.41, 0.23], "RPBE": [0.23, -0.16, -0.37, -0.55]}, "agreement": "The functionals disagree on the sign at 300 °C, where they differ by up to 1.03 eV, or 197% of its mean size.", "by_other_methods": {"about": "Enthalpy at 298 K, partly from measurement. The gases and the solid's free atoms are in each method, in Gaussians, with rev-vdW-DF2's vibrations. The atoms condense by their elements' measured enthalpies of sublimation (CRC Handbook, 2000), and a compound forms from its elements in rev-vdW-DF2. It has no spin–orbit coupling, whose lowering of a heavy atom would put deposition further downhill. No rate or simulation uses it. Against the tabulated enthalpies of 12 reductions of gaseous halides and oxides by H₂, the mean absolute error was 0.46 eV (20% of the mean size) in ωB97M-V, 0.55 (23%) in ωB97M(2) and 0.35 (15%) in CCSD(T). So ωB97M-V missed our pass mark (0.5 eV and 15%). On the 26 reactions by which the slabs' methods were checked, the mean absolute error was 0.72 eV (21% of the mean size) in ωB97M-V, 0.85 (25%) in ωB97M(2) and 0.32 (9.4%) in CCSD(T). On the 3 that burn ligands, the mean absolute error was 1.68 eV (2.7% of the mean size) in ωB97M-V, 1.68 (2.7%) in ωB97M(2) and 0.32 (2.1%) in CCSD(T) (on the 1 that gave a value). No scored case had Rh or Ir.", "enthalpy_at_25_°C_eV": {"CCSD(T)": 1.64, "ωB97M-V": 1.31, "ωB97M(2)": 2.16}}}, "doses": [{"dose": "Ru(MeCp)2", "sum": "Ru(MeCp)2(g) → Ru(s) + 2 CCHCHCHC* + 1/2 CCHCHC* + 7/2 H2(g)", "steps": [{"step": "Ru(MeCp)2(g) → Ru(MeCp)2*", "rev-vdW-DF2": [-1.3, 0.0, 3.7, 3.7, 3.6], "r²SCAN+rVV10": [-1.64, 0.0, 3.7, 3.7, 3.6], "optB88-vdW": [-1.27, 0.0, 3.7, 3.7, 3.6], "RPBE": [0.49, 0.49, -5.9, -4.9, -4.1]}, {"step": "Ru(MeCp)2* → Ru(cyclo[C(CH2)CHCHCHCH])(MeCp)* + H*", "rev-vdW-DF2": [-1.96, 0.43, 9.8, 10.5, 10.9], "r²SCAN+rVV10": [-2.13, 0.41, 10.1, 10.7, 11.1], "optB88-vdW": [-1.8, 0.55, 8.6, 9.5, 10.1], "RPBE": [-0.96, 0.7, 7.0, 8.1, 8.9], "bonds_at_the_saddle": "C–H 1.44 Å", "log10_prefactor": 14.3}, {"step": "Ru(cyclo[C(CH2)CHCHCHCH])(MeCp)* → Ru(MeCp)* + cyclo[C(CH2)CHCHCHCH]*", "rev-vdW-DF2": [0.05, 12.6, 12.7, 12.8], "r²SCAN+rVV10": [-0.92, 0.05, 12.6, 12.7, 12.8], "optB88-vdW": [-0.96, 0.0, 13.0, 13.1, 13.1], "RPBE": [-1.08, 0.11, 12.0, 12.2, 12.4], "bonds_at_the_saddle": "Ru–C 2.47 Å", "log10_prefactor": 13.2}, {"step": "Ru(MeCp)* → Ru(cyclo[C(CH2)CHCHCHCH])* + H*", "rev-vdW-DF2": [-0.07, 0.76, 5.6, 6.7, 7.6], "r²SCAN+rVV10": [-0.21, 0.75, 5.7, 6.8, 7.6], "optB88-vdW": [0.14, 0.87, 4.4, 5.8, 6.7], "RPBE": [0.47, 1.12, 1.8, 3.6, 4.9], "bonds_at_the_saddle": "C–H 1.58 Å", "log10_prefactor": 13.4}, {"step": "Ru(cyclo[C(CH2)CHCHCHCH])* → Ru* + cyclo[C(CH2)CHCHCHCH]*", "note": "Its top is the highest of several saddles.", "rev-vdW-DF2": [-0.51, 0.46, 8.4, 9.2, 9.7], "r²SCAN+rVV10": [-0.44, 0.58, 7.1, 8.1, 8.8], "optB88-vdW": [-0.52, 0.46, 8.4, 9.2, 9.7], "RPBE": [-0.16, 0.91, 3.7, 5.3, 6.4], "bonds_at_the_saddle": "Ru–C 2.29 Å", "log10_prefactor": 13.3}, {"step": "cyclo[C(CH2)CHCHCHCH]* → cyclo[C(CH)CHCHCHCH]* + H*", "times": "2", "rev-vdW-DF2": [0.16, 0.71, 6.9, 7.9, 8.7], "r²SCAN+rVV10": [0.09, 0.68, 7.2, 8.3, 9.0], "optB88-vdW": [0.31, 0.84, 5.5, 6.8, 7.7], "RPBE": [0.31, 0.84, 5.5, 6.8, 7.7], "bonds_at_the_saddle": "C–H 1.62 Å", "log10_prefactor": 14.2}, {"step": "cyclo[C(CH)CHCHCHCH]* → cyclo[C(C)CHCHCHCH]* + H*", "times": "2", "rev-vdW-DF2": [-0.27, 0.37, 10.2, 10.8, 11.1], "r²SCAN+rVV10": [-0.32, 0.36, 10.3, 10.8, 11.2], "optB88-vdW": [-0.22, 0.42, 9.7, 10.3, 10.8], "RPBE": [-0.23, 0.4, 9.9, 10.5, 10.9], "bonds_at_the_saddle": "C–H 1.60 Å", "log10_prefactor": 14.0}, {"step": "cyclo[C(C)CHCHCHCH]* → cyclo[C(C)CCHCHCH]* + H*", "times": "2", "rev-vdW-DF2": [0.26, 0.84, 5.8, 7.1, 8.0], "r²SCAN+rVV10": [0.22, 0.84, 5.8, 7.1, 8.1], "optB88-vdW": [0.33, 0.91, 5.1, 6.5, 7.5], "RPBE": [0.34, 0.91, 5.0, 6.5, 7.5], "bonds_at_the_saddle": "C–H 1.65 Å", "log10_prefactor": 14.5}, {"step": "cyclo[C(C)CCHCHCH]* → CCHCHCHCC*", "times": "2", "rev-vdW-DF2": [-0.43, 0.79, 5.7, 7.2, 8.3], "r²SCAN+rVV10": [-0.51, 0.86, 5.1, 6.7, 7.8], "optB88-vdW": [-0.42, 0.69, 6.8, 8.1, 9.0], "RPBE": [-0.47, 0.46, 9.3, 10.2, 10.8], "bonds_at_the_saddle": "C–C 1.97 Å", "log10_prefactor": 14.2}, {"step": "CCHCHCHCC* → CCHCHCHC* + C*", "times": "2", "rev-vdW-DF2": [-0.71, 0.91, 3.8, 5.5, 6.6], "r²SCAN+rVV10": [-0.85, 1.0, 2.9, 4.7, 6.0], "optB88-vdW": [-0.72, 0.81, 4.9, 6.4, 7.4], "RPBE": [-0.7, 0.65, 6.6, 7.8, 8.6], "bonds_at_the_saddle": "C–C 2.04 Å", "log10_prefactor": 13.5}, {"step": "C* + H* → CH*", "times": "1/2", "rev-vdW-DF2": [-0.05, 0.79, 4.9, 6.4, 7.5], "r²SCAN+rVV10": [0.04, 0.86, 4.2, 5.8, 7.0], "optB88-vdW": [-0.11, 0.79, 5.0, 6.4, 7.5], "RPBE": [-0.12, 0.78, 5.1, 6.6, 7.6], "bonds_at_the_saddle": "C–H 1.62 Å", "log10_prefactor": 13.4}, {"step": "CH* + C* → CHC*", "times": "1/2", "rev-vdW-DF2": [0.3, 1.35, -1.4, 1.1, 2.9], "r²SCAN+rVV10": [0.41, 1.48, -2.8, 0.0, 1.9], "optB88-vdW": [0.32, 1.36, -1.5, 1.1, 2.8], "RPBE": [0.26, 1.31, -0.9, 1.5, 3.2], "bonds_at_the_saddle": "C–C 2.12 Å", "log10_prefactor": 13.0}, {"step": "CHC* + C* → CCHC*", "times": "1/2", "rev-vdW-DF2": [0.33, 1.23, 0.0, 2.3, 3.9], "r²SCAN+rVV10": [0.47, 1.34, -1.1, 1.4, 3.1], "optB88-vdW": [0.3, 1.25, -0.1, 2.2, 3.8], "RPBE": [0.27, 1.23, 0.1, 2.3, 3.9], "bonds_at_the_saddle": "C–C 1.90 Å", "log10_prefactor": 13.1}, {"step": "CCHC* + H* → CHCHC*", "times": "1/2", "rev-vdW-DF2": [-0.09, 0.56, 7.3, 8.3, 9.1], "r²SCAN+rVV10": [-0.06, 0.6, 6.9, 8.0, 8.8], "optB88-vdW": [-0.17, 0.56, 7.3, 8.4, 9.1], "RPBE": [-0.14, 0.56, 7.3, 8.4, 9.1], "bonds_at_the_saddle": "C–H 1.67 Å", "log10_prefactor": 13.3}, {"step": "CHCHC* + C* → CCHCHC*", "times": "1/2", "rev-vdW-DF2": [-0.28, 1.02, 2.0, 3.9, 5.3], "r²SCAN+rVV10": [-0.14, 1.16, 0.5, 2.7, 4.2], "optB88-vdW": [-0.3, 1.04, 1.8, 3.8, 5.1], "RPBE": [-0.34, 1.01, 2.1, 4.0, 5.4], "bonds_at_the_saddle": "C–C 2.00 Å", "log10_prefactor": 12.9}, {"step": "2 H* → H2*, with no saddle by assumption", "times": "7/2", "note": "Many starts of H2* fell apart as they relaxed on the learned potential PET-MAD, so the simulation lets it split and rejoin with no saddle, beside any path that has one. DFT didn't test that.", "reaction_energy_eV": {"rev-vdW-DF2": 0.71, "r²SCAN+rVV10": 0.77, "optB88-vdW": 0.67, "RPBE": 0.66}}, {"step": "H2* → H2(g)", "times": "7/2", "rev-vdW-DF2": [0.52, 0.52, 9.1, 9.9, 10.5], "r²SCAN+rVV10": [0.69, 0.69, 7.3, 8.5, 9.3], "optB88-vdW": [0.44, 0.44, 9.9, 10.6, 11.1], "RPBE": [0.28, 0.28, 11.6, 12.0, 12.3], "log10_prefactor": 14.5}, {"step": "Ru* → Ru(s)", "reaction_energy_eV": {"rev-vdW-DF2": -1.34, "r²SCAN+rVV10": -1.37, "optB88-vdW": -1.26, "RPBE": -1.24}}]}, {"dose": "H2", "sum": "2 CCHCHCHC* + 1/2 CCHCHC* + 17/2 H2(g) → 6 C2H4(g)", "steps": [{"step": "CCHCHCHC* → CHCHCHC* + C*", "times": "2", "rev-vdW-DF2": [0.32, 1.68, -4.2, -1.2, 0.9], "r²SCAN+rVV10": [0.22, 1.73, -4.7, -1.6, 0.6], "optB88-vdW": [0.41, 1.66, -4.0, -1.0, 1.1], "RPBE": [0.42, 1.67, -4.1, -1.1, 1.0], "bonds_at_the_saddle": "C–C 2.26 Å", "log10_prefactor": 13.6}, {"step": "H2(g) → H2*", "times": "17/2", "rev-vdW-DF2": [-0.52, 0.0, 5.8, 5.7, 5.7], "r²SCAN+rVV10": [-0.69, 0.0, 5.8, 5.7, 5.7], "optB88-vdW": [-0.44, 0.0, 5.8, 5.7, 5.7], "RPBE": [-0.28, 0.0, 5.8, 5.7, 5.7]}, {"step": "H2* → 2 H*, with no saddle by assumption", "times": "17/2", "note": "Many starts of H2* fell apart as they relaxed on the learned potential PET-MAD, so the simulation lets it split and rejoin with no saddle, beside any path that has one. DFT didn't test that.", "reaction_energy_eV": {"rev-vdW-DF2": -0.71, "r²SCAN+rVV10": -0.77, "optB88-vdW": -0.67, "RPBE": -0.66}}, {"step": "CHCHCHC* → CHCHC* + CH*", "times": "5/2", "rev-vdW-DF2": [-0.01, 0.83, 4.5, 6.0, 7.0], "r²SCAN+rVV10": [-0.1, 0.87, 4.0, 5.6, 6.7], "optB88-vdW": [-0.03, 0.85, 4.3, 5.8, 6.9], "RPBE": [0.0, 0.84, 4.3, 5.9, 7.0], "bonds_at_the_saddle": "C–C 1.91 Å", "log10_prefactor": 13.3}, {"step": "CHCHC* → CCHC* + H*", "times": "5/2", "rev-vdW-DF2": [0.09, 0.65, 7.6, 8.6, 9.3], "r²SCAN+rVV10": [0.06, 0.66, 7.5, 8.5, 9.2], "optB88-vdW": [0.17, 0.73, 6.7, 7.9, 8.7], "RPBE": [0.14, 0.7, 7.0, 8.1, 8.9], "bonds_at_the_saddle": "C–H 1.67 Å", "log10_prefactor": 14.3}, {"step": "CCHCHC* + H* → CHCHCHC*", "times": "1/2", "rev-vdW-DF2": [0.25, 0.56, 7.2, 8.3, 9.1], "r²SCAN+rVV10": [0.27, 0.6, 6.9, 8.0, 8.8], "optB88-vdW": [0.21, 0.56, 7.2, 8.3, 9.1], "RPBE": [0.23, 0.56, 7.3, 8.4, 9.1], "bonds_at_the_saddle": "C–H 1.60 Å", "log10_prefactor": 13.3}, {"step": "CCHC* → CHC* + C*", "times": "5/2", "rev-vdW-DF2": [-0.33, 0.91, 4.3, 5.9, 7.1], "r²SCAN+rVV10": [-0.47, 0.86, 4.7, 6.3, 7.4], "optB88-vdW": [-0.3, 0.95, 3.9, 5.6, 6.8], "RPBE": [-0.27, 0.96, 3.7, 5.5, 6.7], "bonds_at_the_saddle": "C–C 1.90 Å", "log10_prefactor": 13.9}, {"step": "C* + H* → CH*", "values": "as above"}, {"step": "CH* + C* → CHC*", "times": "7/2", "values": "as above"}, {"step": "CHC* + H* → CH2C*", "times": "6", "rev-vdW-DF2": [0.1, 0.9, 3.8, 5.4, 6.6], "r²SCAN+rVV10": [0.18, 0.94, 3.3, 5.1, 6.3], "optB88-vdW": [-0.03, 0.91, 3.7, 5.4, 6.6], "RPBE": [-0.05, 0.89, 3.9, 5.6, 6.8], "bonds_at_the_saddle": "C–H 1.48 Å", "log10_prefactor": 13.4}, {"step": "CH2C* + H* → CH2CH*", "times": "6", "rev-vdW-DF2": [0.52, 0.62, 6.5, 7.7, 8.5], "r²SCAN+rVV10": [0.57, 0.66, 6.1, 7.3, 8.2], "optB88-vdW": [0.5, 0.62, 6.5, 7.7, 8.5], "RPBE": [0.49, 0.6, 6.7, 7.8, 8.6], "bonds_at_the_saddle": "C–H 1.52 Å", "log10_prefactor": 13.1}, {"step": "CH2CH* + H* → C2H4*", "times": "6", "rev-vdW-DF2": [0.31, 0.59, 6.7, 7.9, 8.7], "r²SCAN+rVV10": [0.35, 0.62, 6.4, 7.6, 8.4], "optB88-vdW": [0.27, 0.59, 6.7, 7.9, 8.7], "RPBE": [0.28, 0.58, 6.8, 8.0, 8.7], "bonds_at_the_saddle": "C–H 1.57 Å", "log10_prefactor": 13.1}, {"step": "C2H4* → C2H4(g)", "times": "6", "rev-vdW-DF2": [1.45, 1.45, 1.4, 4.1, 6.0], "r²SCAN+rVV10": [1.72, 1.72, -1.5, 1.7, 3.9], "optB88-vdW": [1.28, 1.28, 3.3, 5.6, 7.3], "RPBE": [0.53, 0.53, 11.2, 12.2, 12.9], "log10_prefactor": 16.9}]}]}, "competing_reactions": {"fastest_steps_of_each_reactant_and_ligand": {"Ru(MeCp)2*": [{"step": "Ru(MeCp)2* → Ru(cyclo[C(CH2)CHCHCHCH])(MeCp)* + H*", "values": "as above"}, {"step": "Ru(MeCp)2* → Ru(MeCp)2(g)", "rev-vdW-DF2": [1.3, 1.3, 3.5, 5.9, 7.5], "r²SCAN+rVV10": [1.64, 1.64, -0.1, 2.9, 5.0], "optB88-vdW": [1.27, 1.27, 3.9, 6.2, 7.8], "RPBE": [-0.49, 0.0, 13.0, 13.1, 13.1], "log10_prefactor": 17.3}, {"step": "Ru(MeCp)2* → Ru(MeCp)* + (MeCp)*", "rev-vdW-DF2": [-2.25, 1.23, 0.7, 2.9, 4.4], "r²SCAN+rVV10": [-2.38, 1.26, 0.3, 2.6, 4.1], "optB88-vdW": [-2.24, 1.27, 0.3, 2.5, 4.1], "RPBE": [-1.63, 1.43, -1.4, 1.1, 2.9], "bonds_at_the_saddle": "Ru–C 2.23 Å", "log10_prefactor": 13.7}], "CH3CH2I*": [{"step": "CH3CH2I* → C2H5* + I*", "note": "In DFT further bonds parted beyond its top.", "rev-vdW-DF2": [-1.63, 0.1, 12.6, 12.7, 12.8], "r²SCAN+rVV10": [-1.84, 0.13, 12.3, 12.5, 12.6], "optB88-vdW": [-1.51, 0.11, 12.5, 12.7, 12.7], "RPBE": [-1.32, 0.16, 12.0, 12.2, 12.4], "bonds_at_the_saddle": "C–I 2.59 Å", "log10_prefactor": 13.6}, {"step": "CH3CH2I* → C2H4* + H* + I*", "note": "In DFT further bonds parted beyond its top. No minimum was found for CH2CH2I*, whose pieces stand for it.", "rev-vdW-DF2": [-2.09, 0.1, 12.6, 12.7, 12.8], "r²SCAN+rVV10": [-2.39, 0.13, 12.3, 12.5, 12.6], "optB88-vdW": [-1.86, 0.11, 12.5, 12.6, 12.7], "RPBE": [-1.54, 0.17, 12.0, 12.2, 12.3], "bonds_at_the_saddle": "C–H 1.17 Å", "log10_prefactor": 13.6}, {"step": "CH3CH2I* → CH3CH2I(g)", "rev-vdW-DF2": [1.43, 1.43, 1.5, 4.0, 5.7], "r²SCAN+rVV10": [1.64, 1.64, -0.8, 2.1, 4.1], "optB88-vdW": [1.4, 1.4, 1.8, 4.3, 6.0], "RPBE": [0.44, 0.44, 12.0, 12.7, 13.1], "log10_prefactor": 16.6}], "H2*": [{"step": "H2* → 2 H*", "rev-vdW-DF2": [-0.71, 0.04, 13.0, 13.1, 13.1], "r²SCAN+rVV10": [-0.77, 0.02, 13.0, 13.1, 13.1], "optB88-vdW": [-0.67, 0.05, 13.0, 13.1, 13.1], "RPBE": [-0.66, 0.04, 13.0, 13.1, 13.1], "bonds_at_the_saddle": "H–H 1.18 Å", "log10_prefactor": 13.4}, {"step": "H2* → H2(g)", "values": "as above"}], "(MeCp)*": [{"step": "(MeCp)* → cyclo[C(CH2)CHCHCHCH]* + H*", "rev-vdW-DF2": [-0.59, 0.21, 11.7, 11.9, 12.0], "r²SCAN+rVV10": [-0.67, 0.18, 12.0, 12.1, 12.3], "optB88-vdW": [-0.52, 0.29, 10.8, 11.1, 11.4], "RPBE": [-0.42, 0.35, 10.2, 10.7, 11.0], "bonds_at_the_saddle": "C–H 1.46 Å", "log10_prefactor": 13.7}]}, "the_precursor_alone": {"about": "One dose and purge of the precursor on the clean face at 400 °C, in rev-vdW-DF2's simulation.", "gases_given_off_less_taken_up_per_nm2": {"H2(g)": 5.3, "Ru(MeCp)2(g)": -1.5}, "left_on_each_nm2": {"CCHCHCHC*": 2.9, "CCHCHC*": 0.69, "CCHC*": 0.17}, "one_of_its_routes": "Ru(MeCp)2(g) → Ru(s) + 2 CCHCHCHC* + 1/2 CCHCHC* + 7/2 H2(g)", "steps": [{"step": "Ru(MeCp)2(g) → Ru(MeCp)2*", "values": "as above"}, {"step": "Ru(MeCp)2* → Ru(cyclo[C(CH2)CHCHCHCH])(MeCp)* + H*", "values": "as above"}, {"step": "Ru(cyclo[C(CH2)CHCHCHCH])(MeCp)* → Ru(MeCp)* + cyclo[C(CH2)CHCHCHCH]*", "values": "as above"}, {"step": "Ru(MeCp)* → Ru(cyclo[C(CH2)CHCHCHCH])* + H*", "values": "as above"}, {"step": "Ru(cyclo[C(CH2)CHCHCHCH])* → Ru* + cyclo[C(CH2)CHCHCHCH]*", "values": "as above"}, {"step": "cyclo[C(CH2)CHCHCHCH]* → cyclo[C(CH)CHCHCHCH]* + H*", "times": "2", "values": "as above"}, {"step": "cyclo[C(CH)CHCHCHCH]* → cyclo[C(C)CHCHCHCH]* + H*", "times": "2", "values": "as above"}, {"step": "cyclo[C(C)CHCHCHCH]* → cyclo[C(C)CCHCHCH]* + H*", "times": "2", "values": "as above"}, {"step": "cyclo[C(C)CCHCHCH]* → CCHCHCHCC*", "times": "2", "values": "as above"}, {"step": "CCHCHCHCC* → CCHCHCHC* + C*", "times": "2", "values": "as above"}, {"step": "C* + H* → CH*", "times": "1/2", "values": "as above"}, {"step": "CH* + C* → CHC*", "times": "1/2", "values": "as above"}, {"step": "CHC* + C* → CCHC*", "times": "1/2", "values": "as above"}, {"step": "CCHC* + H* → CHCHC*", "times": "1/2", "values": "as above"}, {"step": "CHCHC* + C* → CCHCHC*", "times": "1/2", "values": "as above"}, {"step": "2 H* → H2*, with no saddle by assumption", "times": "7/2", "values": "as above"}, {"step": "H2* → H2(g)", "times": "7/2", "values": "as above"}, {"step": "Ru* → Ru(s)", "values": "as above"}]}, "by_thermodynamics": {"about": "Each reactant's most favourable overall reaction by itself or with the film, whatever its rate, among the calculated solids and this network's gases, by rev-vdW-DF2's free energy at 300 °C.", "Ru(MeCp)2": {"reaction": "Ru(MeCp)2(g) → Ru(s) + 17/2 C(s) + 7/2 CH4(g)", "electronic energy, and free energy at 200, 300 and 400 °C with each gas at 1 bar, in eV": {"rev-vdW-DF2": [-4.5, -6.02, -6.3, -6.57], "r²SCAN+rVV10": [-4.58, -6.1, -6.38, -6.65], "optB88-vdW": [-4.69, -6.21, -6.49, -6.76], "RPBE": [-3.43, -4.95, -5.23, -5.5]}, "agreement": "The functionals agree on the sign at 300 °C, where they differ by up to 1.26 eV, or 21% of its mean size."}, "CH3CH2I": {"reaction": "CH3CH2I(g) → C(s) + CH4(g) + HI(g)", "electronic energy, and free energy at 200, 300 and 400 °C with each gas at 1 bar, in eV": {"rev-vdW-DF2": [-0.24, -0.93, -1.03, -1.14], "r²SCAN+rVV10": [-0.23, -0.91, -1.02, -1.12], "optB88-vdW": [-0.24, -0.92, -1.03, -1.14], "RPBE": [-0.18, -0.86, -0.97, -1.08]}, "agreement": "The functionals agree on the sign at 300 °C, where they differ by up to 0.06 eV, or 6% of its mean size."}, "H2": "none"}, "decomposition_in_the_gas": {"method": "Single points in Gaussian bases in our DFT code, on PBE0-D3(BJ) structures, for the single steps that a search with the learned potential OrbMol-v2 found likeliest. Saddles have transition-state theory's rates, and bonds that break without one a ceiling, from rejoining at every collision. The rates are for 10 Pa of the vapour in 100 Pa of N2, and are forward ones alone, so less is lost where the products rejoin. Surfaces, chains and routes of several steps aren't counted, and can be far faster. Against 5 measured rates of silanes' and aluminium alkyls' eliminations at high pressure, the rates were off by a mean factor of 18.1 in ωB97M-V, 19.8 in PBE0-D3(BJ) and 86.0 in r²SCAN-D4. As free-energy barriers, in ωB97M-V, 8 differences between them of over 0.2 eV (0.68 on average) were 29% off, and 100% had the right sign. So ωB97M-V missed our pass mark (tenfold, with differences under 50% off and 85% right in sign). No transition metal's rate was checked, nor the slowing at low pressure. These rates aren't in the simulation.", "Ru(MeCp)2": {"fastest_at_400_°C": "Ru(MeCp)2 → Ru(cyclo[C(CH2)CHCHCHCH])(MeCp) + H", "log10 of a ceiling on the calculated channels' forward rate per second at 200, 300 and 400 °C": {"ωB97M-V": [-26.0, -18.5, -13.2], "PBE0-D3(BJ)": [-24.1, -16.9, -11.9], "r²SCAN-D4": [-22.9, -16.0, -11.0], "ωB97M(2)": [-25.9, -18.4, -13.2], "CCSD(T)": [-25.8, -18.4, -13.1]}}, "CH3CH2I": {"fastest_at_400_°C": "CH3CH2I → C2H5 + I", "log10 of a ceiling on the calculated channels' forward rate per second at 200, 300 and 400 °C": {"ωB97M-V": [-9.1, -5.1, -2.4], "PBE0-D3(BJ)": [-9.4, -5.3, -2.5], "r²SCAN-D4": [-8.0, -4.2, -1.5], "ωB97M(2)": [-10.2, -6.0, -3.1], "CCSD(T)": [-10.0, -5.8, -3.0]}}, "H2": {"fastest_at_400_°C": "H2 → 2 H", "log10 of a ceiling on the calculated channels' forward rate per second at 200, 300 and 400 °C": {"ωB97M-V": [-39.8, -31.6, -25.8], "PBE0-D3(BJ)": [-38.0, -30.1, -24.5], "r²SCAN-D4": [-39.4, -31.3, -25.6], "ωB97M(2)": [-39.8, -31.6, -25.8], "CCSD(T)": [-40.2, -31.9, -26.1]}}}}, "simulated_growth": {"about": "Simulated every 25 °C. Growth is the metal's atoms a nm² in the last cycle, and counts from 0.15. It's unlimited, as in chemical vapour deposition, if it's over 30 or if a dose of the precursor by itself still deposits over a quarter as much after 200 to 1,900 s of it, on the shared steps, which lack any traps or routes that this cycle's add. That deposit may then still be changing, by tenfold or more. What one reactant deposits otherwise is named at about that share, and etching is a net loss of the metal. Such rates assume an endless supply of gas. Self-limited growth needn't be saturated, since the cycle may clear the residues that stop a reactant by itself. A window is where growth is self-limited, the metal's share of the deposit is within 9 at.% of the film's, the precursor doesn't go on depositing with its residues, and no foreign solid is named. One is named only if it's favoured at the end of every dose (in unlimited growth, of the precursor's), among the elements and the incomplete set of compounds, nearly all binary, that were calculated. The face also has to hold over one atom a nm² of each of its foreign elements, even if only in whole ligands, so a solid may be favoured within a window too. Of several, the one that gains most for each of its atoms is named, though another may be more stable. All four functionals put every checked deposition from a halide, a carbonyl or RuO4 too far uphill, by about half of its enthalpy's mean size, so a lack of growth, or etching, may be false even where they agree.", "doubt": "The precursor's carbon has no sink in the model's main runs, so any that stays shuts the face, and limits the growth by assumption. A lack of deposition by the precursor alone, or a window's upper end, is therefore no sign that it's stable. In the other limit, if its carbon can also become graphite with no barrier, which may be too easy, the precursor alone first goes on depositing at 375 °C in rev-vdW-DF2. Only bare C atoms and chains become graphite, so any other fragments can jam the face, and delay that by over 100 K.", "rev-vdW-DF2": {"outcomes": {"50 to 425 °C": "no growth of Ru, with solid C favoured", "450 to 650 °C": "self-limited growth, with solid C favoured"}, "°C": [100, 150, 200, 250, 300, 350, 400], "Ru in a cycle": [0, 0, 0, 0, 0, 0.009, 0.09], "Ru from the precursor alone, with no sink for its carbon": [0, 0, 0, 0, 0, 0, 0], "Ru from the precursor alone, if its residues can form solids, and its carbon graphite, with no barrier": [0, 0, 0, 0, 0, 0, 1.8], "C left in broken ligands by its first dose": [16, 17, 18, 18, 18, 18, 18], "at_400_°C_where_the_cycles_give_no_growth": {"left_on_each_nm2": {"I*": 6.8, "CCHCHC*": 1.8, "CCHCHCHC*": 1.5, "CCHC*": 0.6}, "most_limiting_step": "CH3* + H* → CH4*, in the dose and purge of H2. Its barrier on the bare face is 1.16 eV. Made ten times faster both ways, it raises the growth a few cycles later from 0.09 to 0.84, the most of 26 tried that pile up no residue. Over the last 20 of 200 more cycles the mean growth is 0.84 with that haste, and 0.09 without."}}, "r²SCAN+rVV10": {"outcomes": {"50 to 350 °C": "no growth of Ru, with solid C favoured", "375 to 650 °C": "self-limited growth, with solid C favoured"}, "°C": [100, 150, 200, 250, 300, 350, 400], "Ru in a cycle": [0, 0, 0, 0, 0, 0, 0.53], "Ru from the precursor alone, with no sink for its carbon": [0, 0, 0, 0, 0, 0, 0], "Ru from the precursor alone, if its residues can form solids, and its carbon graphite, with no barrier": [0, 0.013, 0, 0, 0, 0, 0], "C left in broken ligands by its first dose": [18, 18, 17, 18, 18, 18, 18], "at_350_°C_where_the_cycles_give_no_growth": {"left_on_each_nm2": {"I*": 6.9, "CCHCHCHC*": 3.6}, "most_limiting_step": "CCHCHCHC* → CHCHCHC* + C*, in the dose and purge of H2. Its barrier on the bare face is 1.73 eV. Made ten times faster both ways, it raises the growth a few cycles later from 0.0004 to 0.0066, the most of 30 tried that pile up no residue. Over the last 20 of 200 more cycles the mean growth is 0.13 with that haste, and 0.0004 without."}}, "optB88-vdW": {"outcomes": {"50 to 550 °C": "no growth of Ru, with solid C favoured", "575 to 650 °C": "self-limited growth, with solid C favoured"}, "°C": [100, 150, 200, 250, 300, 350, 400], "Ru in a cycle": [0, 0, 0, 0, 0, 0.012, 0.085], "Ru from the precursor alone, with no sink for its carbon": [0, 0, 0, 0, 0, 0, 0], "Ru from the precursor alone, if its residues can form solids, and its carbon graphite, with no barrier": [0, 0, 0, 0, 0, 0, 2.2], "C left in broken ligands by its first dose": [16, 16, 17, 18, 18, 18, 17], "at_400_°C_where_the_cycles_give_no_growth": {"left_on_each_nm2": {"I*": 6.7, "CCHCHC*": 1.6, "CCHCHCHC*": 1.6, "C*": 0.53}, "most_limiting_step": "CH3* + H* → CH4*, in the dose and purge of H2. Its barrier on the bare face is 1.06 eV. Made ten times faster both ways, it raises the growth a few cycles later from 0.085 to 0.71, the most of 31 tried that pile up no residue. Over the last 20 of 200 more cycles the mean growth is 0.71 with that haste, and 0.085 without."}}, "RPBE": {"outcomes": {"50 °C": "no growth of Ru, with solid C favoured", "75 to 100 °C": "no growth of Ru", "125 to 625 °C": "no growth of Ru, with solid C favoured", "650 °C": "no growth of Ru"}, "°C": [100, 150, 200, 250, 300, 350, 400], "Ru in a cycle": [0, 0, 0, 0, 0, 0, 0], "Ru from the precursor alone, with no sink for its carbon": [0, 0, 0, 0, 0, 0, 0], "Ru from the precursor alone, if its residues can form solids, and its carbon graphite, with no barrier": [0, 0, 0, 0, 0, 0, 0], "C left in broken ligands by its first dose": [0, 0, 0, 0, 0, 0, 0], "at_400_°C_where_the_cycles_give_no_growth": {"left_on_each_nm2": {"I*": 4.4, "C*": 3.9}, "most_limiting_step": "Ru(MeCp)2* → Ru(cyclo[C(CH2)CHCHCHCH])(MeCp)* + H*, in the dose and purge of Ru(MeCp)2. Its barrier on the bare face is 0.70 eV. Made ten times faster both ways, it raises the growth a few cycles later from 5.4e-08 to 5.4e-07, the most of 35 tried that pile up no residue. Over the last 20 of 200 more cycles the mean growth is 5.4e-07 with that haste, and 5.4e-08 without."}}, "rev-vdW-DF2, if every adsorbate crowds every other": {"50 to 500 °C": "no growth of Ru, with solid C favoured", "525 to 650 °C": "self-limited growth, with solid C favoured"}, "rev-vdW-DF2, if a metal atom can join or leave the film with one halogen, as at a kink": {"50 to 425 °C": "no growth of Ru, with solid C favoured", "450 to 650 °C": "self-limited growth, with solid C favoured"}}, "one_simulated_cycle": {"about": "Cycle 5 of rev-vdW-DF2's simulation at 450 °C, on each nm². Only the largest amounts are given.", "doses": [{"dose": "Ru(MeCp)2", "gases_given_off_less_taken_up": {"H2(g)": 0.3, "Ru(MeCp)2(g)": -0.16, "I(g)": 0.01}, "left_after_its_purge": {"I*": 6.1, "CCHCHC*": 2.9, "CCHCHCHC*": 0.6}}, {"dose": "CH3CH2I", "gases_given_off_less_taken_up": {"CH3CH2I(g)": -1.3, "C2H4(g)": 1.2, "H2(g)": 0.67, "I2(g)": 0.19, "I(g)": 0.18}, "left_after_its_purge": {"I*": 6.9, "CCHCHC*": 3.2, "CCHCHCHC*": 0.57, "CCHC*": 0.55}}, {"dose": "H2", "gases_given_off_less_taken_up": {"H2(g)": -2.5, "CH4(g)": 1.1, "HI(g)": 0.68, "C2H4(g)": 0.48, "I(g)": 0.025}, "left_after_its_purge": {"I*": 6.2, "CCHCHC*": 2.3, "CCHC*": 1.2, "C*": 0.58, "CCHCHCHC*": 0.36, "C2*": 0.1}}]}, "simulated_window_up_to_400_°C": {"rev-vdW-DF2": "none", "r²SCAN+rVV10": "none", "optB88-vdW": "none", "RPBE": "none", "agreement": "No functional has one.", "rev-vdW-DF2, if every adsorbate crowds every other": "none", "rev-vdW-DF2, if a metal atom can join or leave the film with one halogen, as at a kink": "none", "self-limited growth, without the window's other conditions": {"rev-vdW-DF2": "none", "r²SCAN+rVV10": "375 to 400 °C", "optB88-vdW": "none", "RPBE": "none"}}}